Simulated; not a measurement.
{"film": "CoAl", "face": "CoAl(110)", "precursor": "Co(iPr-dad)2", "co_reactants": ["Al(N(CH3)2)3", "H2"], "abbreviations": {"iPr-dad": "1,4-diisopropyl-1,4-diazabutadiene, C8H16N2"}, "about": "A calculated cycle of thermal atomic layer deposition (ALD), in growth on one face of the film itself, so it says nothing of nucleation on another material. Its values are calculated, and use a measurement only where they say so. The precursor and the process may never have been tried, and volatility wasn't calculated. * marks an adsorbed species, (g) a gas and (s) a solid. Formulas show which atoms are joined, and no multiple bonds.", "caveat": "In rev-vdW-DF2's tests of this slab with Cl, CO and an adatom, a finer k-mesh than the energies' moved an energy of adsorption by up to 0.02 eV (0.8%), a wider cell (where the site was the same) by 0.006 eV (0.3%), and more held layers by 0.04 eV (1.9%), where the percentages are of those energies' mean size. The clean slab has no moment in rev-vdW-DF2, but r²SCAN+rVV10 has a magnetic state that is 41 meV an atom lower, which isn't used.", "series": ["Thermal ALD on CoAl(110) with Al(N(CH3)2)3 and then H2, in which the metal's precursor changes", "Thermal ALD on CoAl(110) from Co(iPr-dad)2, in which the co-reactant changes", "Thermal ALD from Co(iPr-dad)2 and Al(N(CH3)2)3 and then H2, in which the film or its face changes"], "conditions": "Co(iPr-dad)2 at 10 Pa for 2 s, then Al(N(CH3)2)3 at 100 Pa for 10 s, then H2 at 100 Pa for 10 s, each followed by 5 s in vacuum. Single Al(N(CH3)2)3 units are in equilibrium with larger molecules, which are taken to land as such units with no barrier.", "method": {"slab": "The slab was cut from the crystal at rev-vdW-DF2's lattice (a = 2.839 Å), and is 6.2 Å thick, with its lowest 50% of atoms held and Al and Co outermost. It's the face that NiAl and RhAl have lowest in rev-vdW-DF2, and its surface energy is 5% above that of CoAl's own lowest, (210), at the middle of the film's range of chemical potentials.", "dft": "Plane-wave PAW DFT in our DFT code. Each adsorbed fragment and each step was calculated alone on a slab about 11 to 14 Å wide. Learned potentials proposed poses and paths, and rev-vdW-DF2 gave the structures and the adsorbates' harmonic vibrations. r²SCAN+rVV10, optB88-vdW and RPBE are single points on those. optB88-vdW is close kin to rev-vdW-DF2, so their agreement shows little. RPBE has no dispersion, and can leave a molecule unbound on those structures, which acts as a false barrier to its landing, so its kinetics means little for bulky precursors. r²SCAN+rVV10 would make this slab a magnet, so for states with a moment it ran without spin, and rev-vdW-DF2's change with spin was added. ", "network": "The steps were listed by rule: the loss of each ligand, the scissions of small fragments, chosen transfers of H and of ligands, and the ways to volatile products. A step outside that list may be faster. A metal complex or silane that any of our cycles doses is taken only in the pose in which it lands, even where a step makes it on the face. Some have a form that is lower by 0.2 to about 2 eV, so such a step can be far too slow. A larger ligand breaks down only by the one or two routes that a rough search with the learned potential PET-MAD found easiest, and takes H in one order. That choice matters: for one Ru precursor, adding other cycles' carbon fragments cut the growth 7 to 600 times, and the precursor's own deposition thousands of times. The co-reactant by itself runs on all this cycle's steps, which depend on the precursor's ligands, so its own deposit, and whether growth counts as self-limited, can differ greatly between cycles on one face.", "rates": "Harmonic transition-state theory, on the adsorbates' own modes less a saddle's lowest, with those under 50 cm⁻¹ raised to that, and ideal gases with their full entropy. There's no tunnelling, and equivalent paths count once. Diffusion and a molecule's landing in its adsorbed state are assumed to have no barrier. An atom joins or leaves a solid, with no barrier, as a bare adatom. On a flat face a lone one usually lies well above the solid, so the last ligand may leave more easily at a real step or island. A metal atom can also do so with one of the face's O, as at a kink, and in a further run with one halogen. Either can give etching, which may or may not be real. Where DFT's layers of a compound film's own elements, or of Al or Zn, gather into islands, atoms also pass straight between those and the solids, which can speed etching as well as growth, though a step's values are a lone adatom's. Other atoms first have to leave theirs.", "simulation": "Our own mean-field rate equations, with 15 sites a nm² and nothing fitted to measurements, ran from the clean face for up to 100 cycles. Residues can go on building up for thousands, so even a growth that isn't marked as still changing may later fall, or stop. By-products never return, one with a metal, Si or B but no C or H leaves no faster than its vapour pressure in that functional allows (where it isn't also a reactant, and the calculated solids and 100 Pa of O2 can make it up; RPBE's is often many powers of ten above the others', and can give false etching), and the face keeps its structure. In a cycle, residues stay on top and block the face, and a solid that their chemical potentials favour is only noted. The precursor was also run by itself, on the steps that all its cycles on this face share, and once more with its metal's carbides, nitrides, oxides and phosphides free to grow and one atomic layer of the film within reach. Any carbon of its own can also become graphite, with no barrier, in a third such run, and in no other. In those three its own O, and its N except on a nitride, are crowded as its other fragments are. No other solid has a surface of its own, so the model can miss the growth of an oxide that ends a real window. The cycles ended sooner only where they repeated exactly, or were very slow to integrate. Any others are marked as still changing if their deposit varied by over 5% plus 0.005 atoms a nm² in the last 30, unless they swing. A swing's mean can depend on the time steps. The metal and each calculated compound of the film's two elements can grow, with no barrier to nucleation or to mixing, though a bare metal atom reaches a compound only through its pure solid, and one atomic layer of the earlier film can react in each cycle, or in the whole of a reactant's run by itself. Many windows rest on that depth. Bare foreign adatoms that are under 1e-20 a site name no solid, unless the face also holds islands of them, or bare carbon chains.", "crowding": "A fragment's binding weakens as in DFT's layers of it, or of one with the same two or more atoms other than H, and steeply beyond the densest, which a small cell can make too sharp for a large ligand. Any other, and NH3, is raised by the layer's spreading pressure times its van der Waals footprint, and if it's volatile by at most its binding. Any attraction in DFT's layers is left out, unless single atoms gather into islands. A gas with a calculated vapour pressure counts as volatile above 1e-4 Pa, a sharp switch that can itself start or stop the growth. Only this cycle's own layers lend their curves, so another cycle on this face may crowd the same fragment differently. A molecule that may lie on top of the layer takes almost no room, so one that evaporates slowly can pile up past a layer. A metal complex's saddle is raised as its reactants are, and any other by the mean of its two sides. There are no hydrogen bonds between unlike species, so NH3 and H2O are hindered too much. In 5678 of our rev-vdW-DF2 calculations of a fragment or a saddle in a layer of another, made after this rule was chosen, the mean rise was 0.52 eV, and 0.80 eV by this rule, whose mean error was 0.50 eV (77% of the rises' mean size). 40% of those layers were of O, CO, Cl or F, and 75% on pure metals. A full layer can jam, since a step's products need their whole size in it, which can give a false lack of growth. Growth can be very sensitive to those sizes: making one residue 7% smaller cut one cycle's a hundredfold, and giving fragments that differ only in H their own sizes, in place of one, moved some onsets by over 200 K, in several functionals alike. The model also assumes that H crowds only H, that bare metal atoms crowd only each other, that a co-reactant's own O, N, halogen, Si, B, Al or Zn species crowd only each other (but for O beside a halide or oxide precursor), and that all the rest crowd each other. In DFT's layers those groups do crowd each other. The assumption stands in for a real layer's defects and for reactions on top of it, so the groups' amounts can add up to more than a real face holds. One further run has a single group. Where a layer was calculated in two cells, and its lone fragment binds more strongly in the wider one than in the narrower, that gain is left out, as is any smaller repulsion."}, "checks_against_measurements": ["This model missed our pass mark against published processes (70% of each outcome right, and temperatures within 50 K, better than guessing their median and 75% in order). So did an earlier version, whose cases guided its changes. It ran at its own doses, on flat faces, and is fitted to no case, but wasn't built blind to any. Growth counted, self-limited or not, at any temperature that the paper tried, unless one foreign solid stayed favoured. The figures are rev-vdW-DF2's. Its new cases are too few for a pass. Of 6 processes that grew the metal, it grew it in 3, but all of those are just old cases with one more dose. In 6 that grew an oxide or a nitride, it grew no metal, but nothing else either. For 7 precursors, its temperatures of decomposition were a mean 219 K from the published ones (42% of the absolute temperature; +162 K with its sign), or 120 K (23%; +40 K) if their carbon can become graphite, against 85 K for guessing their median. Many of the published ones are only upper bounds, and one is disputed. On the old cases, which are no test of the changes, it grew the metal in 19 of the 24 that did (RPBE in 4, and rev-vdW-DF2 in 2 if every adsorbate crowds every other), and wrongly in 3 of the 11 that didn't. It was off by 78 K (16%; +58 K) in 18 lowest reported temperatures of growth, against 47 K for guessing, and by 267 K (50%; +255 K) in 8 of decomposition, or 126 K (24%; +37 K) with graphite, against 86 K. Temperatures outside 50 to 650 °C count as those ends, and without graphite 9 of the 15 precursors didn't decompose below 650 °C. Most of the processes that grew the metal burn the ligands of Ru, Rh or Ir, and none confirms the model's growth from a chloride, or of a silicide or an aluminide.", "Against the tabulated enthalpies of 26 whole reactions of 12 precursors (halides, carbonyls and RuO₄), for each molecule of precursor, the mean absolute error was 1.57 eV (47% of the mean size) in rev-vdW-DF2, 1.59 (47%) in r²SCAN+rVV10, 1.94 (57%) in optB88-vdW and 1.76 (52%) in RPBE. Every one was too far uphill in every method, so the methods' spread doesn't show this error. VASP repeated three of them in all but RPBE, and was a further 0.05 to 0.36 eV uphill (2% to 13% of the error). In rev-vdW-DF2, 93 differences between them of over 0.3 eV (5.1 on average) were 15% off, and 95% had the right sign. So rev-vdW-DF2 missed our pass mark (0.5 eV and 15%). For 3 that burn two precursors' ligands, the mean absolute error was 5.53 eV (8.9% of the mean size) in rev-vdW-DF2, 4.46 (7.1%) in r²SCAN+rVV10, 5.67 (9.1%) in optB88-vdW and 4.88 (7.8%) in RPBE. So rev-vdW-DF2 missed our pass mark (the same).", "Against 15 barriers of small molecules on Ru, Rh, Ir and NiAl, derived from measurements (three are those of functionals that match molecular beams, one of them RPBE), the mean absolute error was 0.41 eV (46% of the mean size) in rev-vdW-DF2, 0.50 (55%) in r²SCAN+rVV10, 0.35 (39%) in optB88-vdW and 0.16 (18%) in RPBE. On average rev-vdW-DF2 put the 7 from the gas 0.56 eV (77%) too low, the 5 splittings on the surface 0.29 eV (31%) too low and the 3 recombinations 0.28 eV (22%) too high. In rev-vdW-DF2, 29 differences between them of over 0.2 eV (0.87 on average) were 58% off, and 86% had the right sign. So rev-vdW-DF2 missed our pass mark (0.2 eV and 25%, with differences under 50% off and 85% right in sign). RPBE met it. Trends between faces are barely tested. No measured case had a halogen, a precursor or a large ligand, or was on Mo or a silicide.", "Against 9 binding energies of H, O and small molecules on Ru, Rh and Ir, derived from measurements, the mean absolute error was 0.33 eV (29% of the mean size) in rev-vdW-DF2, 0.49 (43%) in r²SCAN+rVV10, 0.33 (29%) in optB88-vdW and 0.29 (25%) in RPBE. In rev-vdW-DF2, all of them were too strong. RPBE's error is mostly that of NH₃ and two alkanes, which it binds too weakly or not at all. In rev-vdW-DF2, 7 differences between them of over 0.2 eV (0.61 on average) were 25% off, and 100% had the right sign. So rev-vdW-DF2 missed our pass mark (0.2 eV and 25%, with differences under 50% off and 85% right in sign). Trends between faces are barely tested. No measured case had a halogen, a precursor or a large ligand, or was on Mo or a compound."], "this_network": {"fragments": 79, "steps": {"with a saddle": 111, "with an estimated top": 1}, "layers": 15}, "how_steps_are_given": "Each functional's list is the reaction energy and the barrier (electronic, in eV), and log10 of the rate constant per second at 200, 300 and 400 °C. All are for the bare face, and count from reactants that lie apart, so crowding changes them. A rate is the constant times each reactant's coverage, and a landing's is for one site at its dose's pressure. The bonds and the prefactor are rev-vdW-DF2's, and the prefactor goes with the electronic barrier at 300 °C. The lists of fastest steps rank only scissions, chosen transfers and desorption, and not additions or most other reverse steps, which may be faster.", "cycle": {"simulation": "rev-vdW-DF2's at 375 °C", "outcome": "self-limited growth, off the film's composition", "its last cycle's balance for each Co atom, to two figures, without traces but with side reactions, which an endless supply of gas can make huge": "Co(iPr-dad)2(g) + 0.74 [Al(N(CH3)2)3]2(g) + 3.4 Al(N(CH3)2)3(g) → 0.011 Co2Al5(s) + 0.49 Co2Al9(s) + 0.4 Al(s) + 4.3 CH3CHCH2(g) + 1.9 CH3NCH2(g) + 3.3 C2H4(g) + 17 HCN(g) + 17 H2(g) + 5.1 CH4(g)", "route": "One closed route along that cycle's net flows, for one unit of Co2Al9. Others run beside it, so its net reaction needn't be the balance. On balance this route takes up no H2.", "net": {"reaction": "2 Co(iPr-dad)2(g) + 9 Al(N(CH3)2)3(g) → Co2Al9(s) + 14 CH3CHCH2(g) + 35 HCN(g) + 71/2 H2(g) + 9 CH4(g)", "electronic energy, and free energy at 200, 300 and 400 °C with each gas at 1 bar, in eV": {"rev-vdW-DF2": [71.53, 1.66, -10.46, -22.6], "r²SCAN+rVV10": [79.53, 9.66, -2.46, -14.61], "optB88-vdW": [70.83, 0.96, -11.16, -23.31], "RPBE": [53.79, -16.08, -28.2, -40.35]}, "agreement": "The functionals agree on the sign at 300 °C, where they differ by up to 25.74 eV, or 197% of its mean size.", "by_other_methods": {"about": "Enthalpy at 298 K, partly from measurement. The gases and the solid's free atoms are in each method, in Gaussians, with rev-vdW-DF2's vibrations. The atoms condense by their elements' measured enthalpies of sublimation (CRC Handbook, 2000), and a compound forms from its elements in rev-vdW-DF2. It has no spin–orbit coupling, whose lowering of a heavy atom would put deposition further downhill. No rate or simulation uses it. Against the tabulated enthalpies of 12 reductions of gaseous halides and oxides by H₂, the mean absolute error was 0.46 eV (20% of the mean size) in ωB97M-V, 0.55 (23%) in ωB97M(2) and 0.35 (15%) in CCSD(T). So ωB97M-V missed our pass mark (0.5 eV and 15%). On the 26 reactions by which the slabs' methods were checked, the mean absolute error was 0.72 eV (21% of the mean size) in ωB97M-V, 0.85 (25%) in ωB97M(2) and 0.32 (9.4%) in CCSD(T). On the 3 that burn ligands, the mean absolute error was 1.68 eV (2.7% of the mean size) in ωB97M-V, 1.68 (2.7%) in ωB97M(2) and 0.32 (2.1%) in CCSD(T) (on the 1 that gave a value). No scored case had Rh or Ir. The double hybrid ωB97M(2) can break down on Ni and Co complexes: it gives 4.0 eV for Ni(CO)4 → Ni + 4 CO, over twice CCSD(T)'s 1.9. No scored case had Co.", "enthalpy_at_25_°C_eV": {"ωB97M-V": 59.29, "ωB97M(2)": 56.7}}}, "doses": [{"dose": "Co(iPr-dad)2", "sum": "2 Co(iPr-dad)2(g) + 9 Al* → Co2Al9(s) + 8 HCN(g) + 8 CCC* + 28 H2(g)", "steps": [{"step": "Co(iPr-dad)2(g) → Co(iPr-dad)2*", "times": "2", "rev-vdW-DF2": [-2.33, 0.0, 3.6, 3.6, 3.6], "r²SCAN+rVV10": [-2.47, 0.0, 3.6, 3.6, 3.6], "optB88-vdW": [-2.32, 0.0, 3.6, 3.6, 3.6], "RPBE": [1.42, 1.42, -21.8, -19.1, -17.1]}, {"step": "Co(iPr-dad)2* → Co(CH3CH(CH3)NCHCHNC(CH3)CH3)(iPr-dad)* + H*", "times": "2", "rev-vdW-DF2": [-1.91, 0.41, 10.1, 10.6, 11.0], "r²SCAN+rVV10": [-1.88, 0.56, 8.5, 9.3, 9.9], "optB88-vdW": [-1.72, 0.46, 9.5, 10.2, 10.6], "RPBE": [-1.75, 0.22, 12.1, 12.3, 12.5], "bonds_at_the_saddle": "C–H 1.57 Å", "log10_prefactor": 14.2}, {"step": "Co(CH3CH(CH3)NCHCHNC(CH3)CH3)(iPr-dad)* → Co(iPr-dad)* + CH3CH(CH3)NCHCHNC(CH3)CH3*", "times": "2", "rev-vdW-DF2": [-0.4, 1.08, 1.9, 3.9, 5.3], "r²SCAN+rVV10": [2.1, 4.1, 5.4], "optB88-vdW": [-0.24, 0.96, 3.2, 4.9, 6.2], "RPBE": [-0.65, 0.57, 7.3, 8.3, 9.1], "bonds_at_the_saddle": "Co–N 2.74 Å", "log10_prefactor": 13.4}, {"step": "Co(iPr-dad)* → Co(CH3CH(CH3)NCHCHNC(CH3)CH3)* + H*", "times": "2", "rev-vdW-DF2": [-0.33, 0.12, 12.5, 12.6, 12.6], "r²SCAN+rVV10": [-0.38, 0.09, 12.7, 12.8, 12.8], "optB88-vdW": [-0.3, 0.15, 12.2, 12.3, 12.4], "RPBE": [-0.41, 0.2, 11.6, 11.8, 12.0], "bonds_at_the_saddle": "C–H 1.57 Å", "log10_prefactor": 13.6}, {"step": "Co(CH3CH(CH3)NCHCHNC(CH3)CH3)* → Co* + CH3CH(CH3)NCHCHNC(CH3)CH3*", "times": "2", "rev-vdW-DF2": [-0.3, 1.08, 1.7, 3.6, 5.0], "r²SCAN+rVV10": [-0.03, -0.5, 1.8, 3.4], "optB88-vdW": [-0.23, 1.02, 2.2, 4.1, 5.4], "RPBE": [-0.1, 1.16, 0.7, 2.8, 4.3], "bonds_at_the_saddle": "Co–N 2.67 Å", "log10_prefactor": 13.1}, {"step": "CH3CH(CH3)NCHCHNC(CH3)CH3* → CH3CH(CH3)NCHCHNC(CH2)CH3* + H*", "times": "4", "rev-vdW-DF2": [-0.7, 0.77, 7.0, 8.2, 9.0], "r²SCAN+rVV10": [-0.87, 0.71, 7.7, 8.8, 9.5], "optB88-vdW": [-0.6, 0.78, 7.0, 8.2, 9.0], "RPBE": [-0.46, 0.8, 6.7, 7.9, 8.8], "bonds_at_the_saddle": "C–H 1.53 Å", "log10_prefactor": 15.0}, {"step": "CH3CH(CH3)NCHCHNC(CH2)CH3* → CH3CH(CH3)NCHCHNC(CH)CH3* + H*", "times": "4", "rev-vdW-DF2": [-0.27, 0.25, 11.5, 11.9, 12.1], "r²SCAN+rVV10": [-0.28, 0.25, 11.6, 11.9, 12.1], "optB88-vdW": [-0.26, 0.28, 11.3, 11.7, 11.9], "RPBE": [-0.26, 0.28, 11.2, 11.6, 11.9], "bonds_at_the_saddle": "C–H 1.67 Å", "log10_prefactor": 14.1}, {"step": "CH3CH(CH3)NCHCHNC(CH)CH3* → CH3CH(CH3)NCCHNC(CH)CH3* + H*", "times": "4", "rev-vdW-DF2": [-0.47, 0.8, 5.8, 7.1, 8.0], "r²SCAN+rVV10": [-0.56, 0.73, 6.5, 7.7, 8.6], "optB88-vdW": [-0.42, 0.81, 5.7, 7.0, 8.0], "RPBE": [-0.47, 0.73, 6.5, 7.7, 8.5], "bonds_at_the_saddle": "C–H 1.46 Å", "log10_prefactor": 14.1}, {"step": "CH3CH(CH3)NCCHNC(CH)CH3* → CH3CH(CH3)NCCHNC(C)CH3* + H*", "times": "4", "rev-vdW-DF2": [-0.05, 0.73, 6.8, 7.9, 8.8], "r²SCAN+rVV10": [-0.08, 0.77, 6.4, 7.6, 8.5], "optB88-vdW": [0.01, 0.76, 6.5, 7.7, 8.5], "RPBE": [0.0, 0.85, 5.5, 6.8, 7.8], "bonds_at_the_saddle": "C–H 1.54 Å", "log10_prefactor": 14.3}, {"step": "CH3CH(CH3)NCCHNC(C)CH3* → CH3CH(CH3)NCCHN* + CH3CC*", "times": "4", "rev-vdW-DF2": [0.05, 0.82, 5.1, 6.6, 7.6], "r²SCAN+rVV10": [-0.24, 0.73, 6.2, 7.5, 8.4], "optB88-vdW": [0.03, 0.85, 4.9, 6.4, 7.5], "RPBE": [-0.12, 0.91, 4.2, 5.9, 7.0], "bonds_at_the_saddle": "C–N 1.79 Å", "log10_prefactor": 13.9}, {"step": "CH3CH(CH3)NCCHN* → CH3C(CH3)NCCHN* + H*", "times": "4", "rev-vdW-DF2": [-0.55, 0.79, 6.1, 7.3, 8.1], "r²SCAN+rVV10": [-0.52, 0.88, 5.2, 6.5, 7.5], "optB88-vdW": [-0.48, 0.81, 5.9, 7.1, 7.9], "RPBE": [-0.5, 1.0, 3.9, 5.5, 6.6], "bonds_at_the_saddle": "C–H 1.45 Å", "log10_prefactor": 14.2}, {"step": "CH3C(CH3)NCCHN* → CH3C(CH2)NCCHN* + H*", "times": "4", "rev-vdW-DF2": [-0.21, 0.87, 5.1, 6.5, 7.4], "r²SCAN+rVV10": [-0.38, 0.82, 5.6, 6.9, 7.7], "optB88-vdW": [-0.04, 0.94, 4.3, 5.8, 6.8], "RPBE": [0.36, 1.17, 1.9, 3.8, 5.1], "bonds_at_the_saddle": "C–H 1.52 Å", "log10_prefactor": 14.1}, {"step": "CH3C(CH2)NCCHN* → CH3C(CH)NCCHN* + H*", "times": "4", "rev-vdW-DF2": [-0.33, 0.25, 11.6, 12.0, 12.2], "r²SCAN+rVV10": [-0.44, 0.24, 11.7, 12.0, 12.2], "optB88-vdW": [-0.32, 0.28, 11.3, 11.7, 12.0], "RPBE": [-0.43, 0.27, 11.3, 11.7, 12.0], "bonds_at_the_saddle": "C–H 1.67 Å", "log10_prefactor": 14.1}, {"step": "CH3C(CH)NCCHN* → CH3C(C)NCCHN* + H*", "times": "4", "rev-vdW-DF2": [-0.3, 0.32, 11.8, 12.3, 12.6], "r²SCAN+rVV10": [-0.19, 10.4, 11.1, 11.6], "optB88-vdW": [-0.28, 0.36, 11.4, 11.9, 12.3], "RPBE": [-0.43, 0.2, 13.0, 13.1, 13.1], "bonds_at_the_saddle": "C–H 1.57 Å", "log10_prefactor": 15.1}, {"step": "CH3C(C)NCCHN* → CH3C(C)NC* + HCN*", "times": "4", "rev-vdW-DF2": [-0.44, 0.8, 3.0, 4.6], "r²SCAN+rVV10": [-0.6, 0.8, 3.1, 4.7], "optB88-vdW": [-0.35, 1.38, -0.2, 2.2, 3.9], "RPBE": [-0.53, 1.17, 2.0, 4.1, 5.5], "bonds_at_the_saddle": "C–C 1.81 Å", "log10_prefactor": 14.3}, {"step": "CH3C(C)NC* → CH3CC* + CN*", "times": "4", "rev-vdW-DF2": [-0.17, 0.79, 4.5, 5.9, 7.0], "r²SCAN+rVV10": [-0.48, 0.59, 6.5, 7.6, 8.4], "optB88-vdW": [-0.21, 0.75, 4.9, 6.3, 7.2], "RPBE": [-0.03, 0.92, 3.1, 4.8, 6.0], "bonds_at_the_saddle": "N–C 1.89 Å", "log10_prefactor": 12.8}, {"step": "CH3CC* → CH2CC* + H*", "times": "8", "rev-vdW-DF2": [0.12, 0.99, 3.4, 4.9, 6.0], "r²SCAN+rVV10": [0.1, 1.0, 3.2, 4.8, 5.9], "optB88-vdW": [0.16, 1.05, 2.7, 4.4, 5.5], "RPBE": [0.19, 1.15, 1.6, 3.5, 4.8], "bonds_at_the_saddle": "C–H 1.59 Å", "log10_prefactor": 13.6}, {"step": "CH2CC* → CHCC* + H*", "times": "8", "rev-vdW-DF2": [0.03, 0.83, 4.7, 6.0, 6.9], "r²SCAN+rVV10": [-0.09, 0.77, 5.3, 6.5, 7.3], "optB88-vdW": [0.1, 0.95, 3.4, 4.9, 6.0], "RPBE": [0.39, 1.12, 1.5, 3.3, 4.6], "bonds_at_the_saddle": "C–H 1.62 Å", "log10_prefactor": 13.2}, {"step": "CHCC* → CCC* + H*", "times": "8", "rev-vdW-DF2": [-0.13, 0.68, 7.2, 8.2, 9.0], "r²SCAN+rVV10": [-0.19, 0.71, 6.8, 7.9, 8.7], "optB88-vdW": [-0.05, 0.75, 6.4, 7.6, 8.5], "RPBE": [-0.15, 0.69, 7.1, 8.1, 8.9], "bonds_at_the_saddle": "C–H 1.68 Å", "log10_prefactor": 14.2}, {"step": "CN* + H* → HCN*", "times": "4", "rev-vdW-DF2": [0.03, 1.0, 2.5, 4.3, 5.7], "r²SCAN+rVV10": [0.03, 1.07, 1.7, 3.7, 5.1], "optB88-vdW": [0.02, 1.03, 2.2, 4.1, 5.4], "RPBE": [0.11, 0.99, 2.5, 4.4, 5.7], "bonds_at_the_saddle": "C–H 1.41 Å", "log10_prefactor": 13.1}, {"step": "HCN* → HCN(g)", "times": "8", "rev-vdW-DF2": [2.29, 2.29, -6.8, -2.6, 0.3], "r²SCAN+rVV10": [2.67, 2.67, -10.8, -5.9, -2.5], "optB88-vdW": [2.17, 2.17, -5.5, -1.6, 1.2], "RPBE": [1.47, 1.47, 1.9, 4.6, 6.4], "log10_prefactor": 17.5}, {"step": "2 H* → H2*, with no saddle by assumption", "times": "28", "note": "Many starts of H2* fell apart as they relaxed on the learned potential PET-MAD, so the simulation lets it split and rejoin with no saddle, beside any path that has one. DFT didn't test that.", "reaction_energy_eV": {"rev-vdW-DF2": 1.43, "r²SCAN+rVV10": 1.67, "optB88-vdW": 1.3, "RPBE": 1.2}}, {"step": "H2* → H2(g)", "times": "28", "rev-vdW-DF2": [0.04, 0.04, 11.6, 11.5, 11.4], "r²SCAN+rVV10": [0.04, 0.04, 11.7, 11.6, 11.5], "optB88-vdW": [0.05, 0.05, 11.5, 11.4, 11.3], "RPBE": [0.0, 0.0, 12.1, 11.9, 11.8], "log10_prefactor": 11.9}, {"step": "Co* → Co(s)", "times": "2", "note": "r²SCAN+rVV10's energy is left out, since the adatom's borrowed change with spin wouldn't cancel against the solid's own. That functional's simulation still uses it.", "reaction_energy_eV": {"rev-vdW-DF2": -0.96, "optB88-vdW": -0.91, "RPBE": -0.7}}, {"step": "2/9 Co(s) + Al* → 1/9 Co2Al9(s)", "times": "9", "reaction_energy_eV": {"rev-vdW-DF2": 0.15, "r²SCAN+rVV10": 0.2, "optB88-vdW": 0.17, "RPBE": -0.04}}]}, {"dose": "Al(N(CH3)2)3", "sum": "9 Al(N(CH3)2)3(g) → 9 Al(N(CH3)2)* + 18 HCN(g) + 6 CCC* + 45 H2(g)", "steps": [{"step": "Al(N(CH3)2)3(g) → Al(N(CH3)2)3*", "times": "9", "rev-vdW-DF2": [-2.55, 0.0, 1.7, 3.3, 4.4], "r²SCAN+rVV10": [-2.65, 0.0, 0.6, 2.4, 3.6], "optB88-vdW": [-2.67, 0.0, 1.0, 2.7, 3.9], "RPBE": [-0.68, 0.0, 4.8, 4.4, 3.6]}, {"step": "Al(N(CH3)2)3* → Al(N(CH3)2)2* + N(CH3)2*", "times": "9", "rev-vdW-DF2": [-0.09, 0.47, 7.0, 7.8, 8.5], "r²SCAN+rVV10": [-0.2, 0.21, 9.7, 10.1, 10.4], "optB88-vdW": [0.05, 0.6, 5.6, 6.7, 7.5], "RPBE": [0.04, 0.65, 5.1, 6.3, 7.1], "bonds_at_the_saddle": "Al–N 2.27 Å", "log10_prefactor": 12.0}, {"step": "Al(N(CH3)2)2* → Al(N(CH3)2)* + N(CH3)2*", "times": "9", "rev-vdW-DF2": [0.07, 0.61, 7.5, 8.6, 9.3], "r²SCAN+rVV10": [-0.19, 0.44, 9.3, 10.0, 10.6], "optB88-vdW": [0.17, 0.65, 7.0, 8.2, 9.0], "RPBE": [-0.06, 0.51, 8.6, 9.5, 10.1], "bonds_at_the_saddle": "Al–N 2.43 Å", "log10_prefactor": 13.9}, {"step": "N(CH3)2* → CH3NCH2* + H*", "times": "18", "rev-vdW-DF2": [-0.84, 0.3, 11.0, 11.4, 11.7], "r²SCAN+rVV10": [-1.0, 0.29, 11.1, 11.5, 11.8], "optB88-vdW": [-0.68, 0.38, 10.1, 10.7, 11.1], "RPBE": [-0.7, 0.38, 10.2, 10.7, 11.1], "bonds_at_the_saddle": "C–H 1.48 Å", "log10_prefactor": 14.1}, {"step": "CH3NCH2* → CH3NCH* + H*", "times": "18", "rev-vdW-DF2": [-0.55, 0.05, 13.0, 13.1, 13.1], "r²SCAN+rVV10": [-0.55, 0.05, 13.0, 13.1, 13.1], "optB88-vdW": [-0.55, 0.06, 13.0, 13.1, 13.1], "RPBE": [-0.54, 0.06, 13.0, 13.1, 13.1], "bonds_at_the_saddle": "C–H 1.51 Å", "log10_prefactor": 13.5}, {"step": "CH3NCH* → CH3N* + CH*", "times": "18", "rev-vdW-DF2": [-0.17, 1.09, 2.2, 4.2, 5.5], "r²SCAN+rVV10": [-0.2, 1.11, 2.0, 4.0, 5.4], "optB88-vdW": [-0.18, 1.08, 2.4, 4.3, 5.7], "RPBE": [-0.12, 1.15, 1.6, 3.6, 5.1], "bonds_at_the_saddle": "C–N 1.91 Å", "log10_prefactor": 13.8}, {"step": "CH3N* → CH2N* + H*", "times": "18", "rev-vdW-DF2": [0.37, 9.7, 10.2, 10.6], "r²SCAN+rVV10": [-0.58, 0.25, 11.0, 11.3, 11.5], "optB88-vdW": [-0.36, 0.47, 8.8, 9.4, 9.9], "RPBE": [-0.3, 0.51, 8.3, 9.0, 9.5], "bonds_at_the_saddle": "C–H 1.49 Å", "log10_prefactor": 13.5}, {"step": "CH2N* → HCN* + H*", "times": "18", "rev-vdW-DF2": [-0.34, 0.89, 5.2, 6.6, 7.6], "r²SCAN+rVV10": [-0.55, 0.84, 5.8, 7.1, 8.0], "optB88-vdW": [-0.25, 0.97, 4.4, 6.0, 7.1], "RPBE": [-0.25, 0.84, 5.7, 7.0, 8.0], "bonds_at_the_saddle": "C–H 1.36 Å", "log10_prefactor": 14.5}, {"step": "HCN* → HCN(g)", "times": "18", "values": "as above"}, {"step": "CH* → C* + H*", "times": "12", "rev-vdW-DF2": [-0.14, 0.9, 4.3, 5.9, 6.9], "r²SCAN+rVV10": [-0.25, 0.85, 4.9, 6.3, 7.3], "optB88-vdW": [-0.1, 0.95, 3.8, 5.4, 6.6], "RPBE": [0.11, 1.14, 1.8, 3.8, 5.2], "bonds_at_the_saddle": "C–H 1.53 Å", "log10_prefactor": 13.8}, {"step": "2 C* → C2*", "times": "6", "rev-vdW-DF2": [0.5, 1.68, -4.3, -1.2, 1.0], "r²SCAN+rVV10": [0.77, 1.94, -7.0, -3.5, -1.0], "optB88-vdW": [0.38, 1.67, -4.2, -1.1, 1.1], "RPBE": [0.2, 1.73, -4.9, -1.7, 0.6], "bonds_at_the_saddle": "C–C 2.00 Å", "log10_prefactor": 13.6}, {"step": "C2* + CH* → CHCC*", "times": "6", "rev-vdW-DF2": [0.06, 0.84, 3.8, 5.3, 6.4], "r²SCAN+rVV10": [0.04, 0.82, 3.9, 5.4, 6.5], "optB88-vdW": [0.09, 0.9, 3.1, 4.7, 5.9], "RPBE": [0.08, 0.76, 4.6, 6.0, 7.0], "bonds_at_the_saddle": "C–C 1.98 Å", "log10_prefactor": 12.7}, {"step": "CHCC* → CCC* + H*", "times": "6", "values": "as above"}, {"step": "2 H* → H2*, with no saddle by assumption", "times": "45", "values": "as above"}, {"step": "H2* → H2(g)", "times": "45", "values": "as above"}]}, {"dose": "H2", "sum": "9 Al(N(CH3)2)* + 14 CCC* + 75/2 H2(g) → 9 Al* + 14 CH3CHCH2(g) + 9 HCN(g) + 9 CH4(g)", "steps": [{"step": "H2(g) → H2*", "times": "75/2", "rev-vdW-DF2": [-0.04, 0.0, 5.8, 5.7, 5.7], "r²SCAN+rVV10": [-0.04, 0.0, 5.8, 5.7, 5.7], "optB88-vdW": [-0.05, 0.0, 5.8, 5.7, 5.7], "RPBE": [0.0, 0.0, 5.8, 5.7, 5.7]}, {"step": "H2* → 2 H*, with no saddle by assumption", "times": "75/2", "note": "Many starts of H2* fell apart as they relaxed on the learned potential PET-MAD, so the simulation lets it split and rejoin with no saddle, beside any path that has one. DFT didn't test that.", "reaction_energy_eV": {"rev-vdW-DF2": -1.43, "r²SCAN+rVV10": -1.67, "optB88-vdW": -1.3, "RPBE": -1.2}}, {"step": "Al(N(CH3)2)* + H* → AlH(N(CH3)2)*", "times": "9", "rev-vdW-DF2": [0.13, 0.15, 11.4, 11.8, 12.0], "r²SCAN+rVV10": [0.1, 0.14, 11.7, 12.0, 12.3], "optB88-vdW": [0.11, 0.15, 11.6, 12.0, 12.2], "RPBE": [0.12, 0.16, 11.5, 11.8, 12.1], "bonds_at_the_saddle": "Al–H 2.31 Å", "log10_prefactor": 13.1}, {"step": "AlH(N(CH3)2)* + H* → AlH2(N(CH3)2)*", "times": "9", "rev-vdW-DF2": [0.16, 0.18, 11.3, 11.7, 12.0], "r²SCAN+rVV10": [0.15, 0.17, 11.4, 11.8, 12.1], "optB88-vdW": [0.15, 0.18, 11.4, 11.8, 12.0], "RPBE": [0.17, 0.19, 11.2, 11.6, 11.9], "bonds_at_the_saddle": "Al–H 2.24 Å", "log10_prefactor": 13.2}, {"step": "AlH2(N(CH3)2)* → AlH2* + N(CH3)2*", "times": "9", "rev-vdW-DF2": [0.71, 1.01, 0.4, 2.2, 3.5], "r²SCAN+rVV10": [0.72, 1.05, -0.1, 1.8, 3.2], "optB88-vdW": [0.7, 0.97, 0.8, 2.6, 3.8], "RPBE": [1.2, 1.51, -5.0, -2.2, -0.3], "bonds_at_the_saddle": "Al–N 2.40 Å", "log10_prefactor": 11.1}, {"step": "N(CH3)2* → CH3NCH2* + H*", "times": "9", "values": "as above"}, {"step": "CH3NCH2* → CH3NCH* + H*", "times": "9", "values": "as above"}, {"step": "CH3NCH* → CH3N* + CH*", "times": "9", "values": "as above"}, {"step": "AlH2* → AlH* + H*", "times": "9", "rev-vdW-DF2": [-0.11, 0.03, 13.0, 13.1, 13.1], "r²SCAN+rVV10": [-0.08, 0.04, 13.0, 13.1, 13.1], "optB88-vdW": [-0.09, 0.04, 13.0, 13.1, 13.1], "RPBE": [-0.09, 0.04, 13.0, 13.1, 13.1], "bonds_at_the_saddle": "Al–H 2.32 Å", "log10_prefactor": 13.3}, {"step": "CH3N* → CH2N* + H*", "times": "9", "values": "as above"}, {"step": "CH2N* → HCN* + H*", "times": "9", "values": "as above"}, {"step": "HCN* → HCN(g)", "times": "9", "values": "as above"}, {"step": "AlH* → Al* + H*", "times": "9", "rev-vdW-DF2": [-0.25, 0.16, 11.8, 12.1, 12.3], "r²SCAN+rVV10": [-0.26, 0.16, 11.8, 12.0, 12.2], "optB88-vdW": [-0.16, 0.23, 11.1, 11.4, 11.7], "RPBE": [-0.08, 0.3, 10.3, 10.8, 11.2], "bonds_at_the_saddle": "Al–H 2.10 Å", "log10_prefactor": 13.5}, {"step": "CCC* + H* → CHCC*", "times": "14", "rev-vdW-DF2": [0.13, 0.81, 4.2, 5.8, 6.8], "r²SCAN+rVV10": [0.19, 0.9, 3.3, 5.0, 6.2], "optB88-vdW": [0.05, 0.8, 4.3, 5.9, 6.9], "RPBE": [0.15, 0.84, 4.0, 5.5, 6.6], "bonds_at_the_saddle": "C–H 1.68 Å", "log10_prefactor": 12.9}, {"step": "CHCC* + H* → CH2CC*", "times": "14", "rev-vdW-DF2": [-0.03, 0.8, 4.1, 5.7, 6.7], "r²SCAN+rVV10": [0.09, 0.86, 3.5, 5.1, 6.3], "optB88-vdW": [-0.1, 0.85, 3.6, 5.2, 6.3], "RPBE": [-0.39, 0.74, 4.8, 6.2, 7.2], "bonds_at_the_saddle": "C–H 1.62 Å", "log10_prefactor": 12.7}, {"step": "CH2CC* + H* → CH3CC*", "times": "14", "rev-vdW-DF2": [-0.12, 0.87, 3.2, 4.8, 5.9], "r²SCAN+rVV10": [-0.1, 0.9, 2.9, 4.5, 5.7], "optB88-vdW": [-0.16, 0.89, 3.1, 4.7, 5.8], "RPBE": [-0.19, 0.97, 2.2, 4.0, 5.2], "bonds_at_the_saddle": "C–H 1.59 Å", "log10_prefactor": 12.5}, {"step": "CH3CC* + H* → CH3CHC*", "times": "14", "rev-vdW-DF2": [0.17, 0.92, 3.1, 4.8, 6.0], "r²SCAN+rVV10": [0.23, 0.99, 2.3, 4.2, 5.5], "optB88-vdW": [0.13, 0.93, 3.0, 4.7, 6.0], "RPBE": [0.1, 0.89, 3.4, 5.1, 6.3], "bonds_at_the_saddle": "C–H 1.44 Å", "log10_prefactor": 12.9}, {"step": "CH3CHC* + H* → CH3CHCH*", "times": "14", "rev-vdW-DF2": [0.48, 0.83, 4.3, 5.8, 7.0], "r²SCAN+rVV10": [0.59, 0.96, 2.9, 4.7, 6.0], "optB88-vdW": [0.43, 0.79, 4.7, 6.2, 7.3], "RPBE": [0.44, 0.75, 5.1, 6.5, 7.6], "bonds_at_the_saddle": "C–H 1.56 Å", "log10_prefactor": 13.2}, {"step": "CH3CHCH* + H* → CH3CHCH2*", "times": "14", "rev-vdW-DF2": [0.23, 0.5, 7.5, 8.5, 9.1], "r²SCAN+rVV10": [0.25, 0.52, 7.3, 8.3, 9.0], "optB88-vdW": [0.21, 0.52, 7.3, 8.3, 9.0], "RPBE": [0.21, 0.52, 7.3, 8.3, 9.1], "bonds_at_the_saddle": "C–H 1.68 Å", "log10_prefactor": 12.9}, {"step": "CH3CHCH2* → CH3CHCH2(g)", "times": "14", "rev-vdW-DF2": [1.39, 1.39, 3.3, 5.8, 7.6], "r²SCAN+rVV10": [1.67, 1.67, 0.3, 3.4, 5.5], "optB88-vdW": [1.25, 1.25, 4.8, 7.0, 8.6], "RPBE": [0.44, 0.44, 13.0, 13.1, 13.1], "log10_prefactor": 18.0}, {"step": "CH* + H* → CH2*", "times": "9", "rev-vdW-DF2": [0.65, 0.69, 5.7, 7.0, 8.0], "r²SCAN+rVV10": [0.65, 0.7, 5.6, 6.9, 7.9], "optB88-vdW": [0.65, 0.71, 5.5, 6.9, 7.9], "RPBE": [0.62, 0.68, 5.8, 7.1, 8.1], "bonds_at_the_saddle": "C–H 1.50 Å", "log10_prefactor": 13.1}, {"step": "CH2* + H* → CH3*", "times": "9", "rev-vdW-DF2": [0.11, 0.5, 6.8, 7.8, 8.6], "r²SCAN+rVV10": [0.19, 0.62, 5.5, 6.8, 7.7], "optB88-vdW": [0.01, 0.44, 7.4, 8.3, 9.0], "RPBE": [0.02, 7.3, 8.2, 8.9], "bonds_at_the_saddle": "C–H 1.72 Å", "log10_prefactor": 12.2}, {"step": "CH3* + H* → CH4*", "times": "9", "rev-vdW-DF2": [0.46, 2.0, 4.1, 5.6], "r²SCAN+rVV10": [0.7, 1.21, 0.3, 2.7, 4.4], "optB88-vdW": [0.29, 1.0, 2.6, 4.6, 6.0], "RPBE": [-0.03, 0.9, 3.7, 5.5, 6.7], "bonds_at_the_saddle": "C–H 1.51 Å", "log10_prefactor": 13.4}, {"step": "CH4* → CH4(g)", "times": "9", "rev-vdW-DF2": [0.12, 0.12, 11.6, 11.6, 11.6], "r²SCAN+rVV10": [0.13, 0.13, 11.5, 11.5, 11.5], "optB88-vdW": [0.15, 0.15, 11.2, 11.3, 11.3], "RPBE": [-0.05, 0.0, 13.0, 13.1, 12.8], "log10_prefactor": 12.6}]}]}, "competing_reactions": {"fastest_steps_of_each_reactant_and_ligand": {"Co(iPr-dad)2*": [{"step": "Co(iPr-dad)2* → Co(CH3CH(CH3)NCHCHNC(CH3)CH3)(iPr-dad)* + H*", "values": "as above"}, {"step": "Co(iPr-dad)2* → Co(iPr-dad)* + iPr-dad*", "note": "Its top is the highest of several saddles.", "rev-vdW-DF2": [-2.15, 0.95, 5.3, 6.9, 8.1], "r²SCAN+rVV10": [-2.1, 0.7, 3.2, 4.9], "optB88-vdW": [-1.92, 0.84, 6.4, 7.8, 8.9], "RPBE": [-2.43, 0.0, 13.0, 13.1, 13.1], "bonds_at_the_saddle": "Co–N 2.71 Å", "log10_prefactor": 15.3}, {"step": "Co(iPr-dad)2* → Co(iPr-dad)2(g)", "rev-vdW-DF2": [2.33, 2.33, -1.5, 2.8, 5.8], "r²SCAN+rVV10": [2.47, 2.47, -3.0, 1.5, 4.7], "optB88-vdW": [2.32, 2.32, -1.3, 2.9, 5.9], "RPBE": [-1.42, 0.0, 13.0, 13.1, 13.1], "log10_prefactor": 23.3}], "Al(N(CH3)2)3*": [{"step": "Al(N(CH3)2)3* → Al(N(CH3)2)2* + N(CH3)2*", "values": "as above"}, {"step": "Al(N(CH3)2)3* → Al(N(CH3)2)3(g)", "rev-vdW-DF2": [2.55, 2.55, -7.6, -3.0, 0.2], "r²SCAN+rVV10": [2.65, 2.65, -8.7, -3.9, -0.6], "optB88-vdW": [2.67, 2.67, -8.9, -4.0, -0.7], "RPBE": [0.68, 0.68, 12.3, 13.1, 13.1], "log10_prefactor": 19.4}], "H2*": [{"step": "H2* → H2(g)", "values": "as above"}, {"step": "H2* → 2 H*", "rev-vdW-DF2": [-1.43, 0.07, 10.5, 10.5, 10.6], "r²SCAN+rVV10": [-1.67, 0.01, 11.1, 11.1, 11.1], "optB88-vdW": [-1.3, 0.08, 10.3, 10.4, 10.5], "RPBE": [-1.2, 0.15, 9.6, 9.8, 10.0], "bonds_at_the_saddle": "H–H 0.76 Å", "log10_prefactor": 11.1}], "iPr-dad*": [{"step": "iPr-dad* → 2 CH3CH(CH3)NCH*", "rev-vdW-DF2": [-0.56, 0.33, 9.9, 10.5, 10.9], "r²SCAN+rVV10": [-0.73, 0.28, 10.5, 11.0, 11.4], "optB88-vdW": [-0.53, 0.36, 9.6, 10.2, 10.7], "RPBE": [-0.71, 0.34, 9.8, 10.4, 10.9], "bonds_at_the_saddle": "C–C 1.79 Å", "log10_prefactor": 13.4}, {"step": "iPr-dad* → CH3CH(CH3)NCHCHNC(CH3)CH3* + H*", "rev-vdW-DF2": [-0.17, 0.62, 7.2, 8.1, 8.8], "r²SCAN+rVV10": [-0.23, 0.59, 7.5, 8.4, 9.0], "optB88-vdW": [-0.04, 0.75, 5.8, 7.0, 7.9], "RPBE": [0.03, 0.81, 5.2, 6.5, 7.4], "bonds_at_the_saddle": "C–H 1.42 Å", "log10_prefactor": 13.6}, {"step": "iPr-dad* → iPr-dad(g)", "rev-vdW-DF2": [3.23, 3.23, -14.1, -8.1, -4.0], "r²SCAN+rVV10": [3.58, 3.58, -17.8, -11.2, -6.6], "optB88-vdW": [3.19, 3.19, -13.6, -7.8, -3.7], "RPBE": [0.92, 0.92, 10.6, 12.2, 13.1], "log10_prefactor": 20.3}], "N(CH3)2*": [{"step": "N(CH3)2* → CH3NCH2* + H*", "values": "as above"}]}, "the_precursor_alone": {"about": "One dose and purge of the precursor on the clean face at 400 °C, in rev-vdW-DF2's simulation.", "gases_given_off_less_taken_up_per_nm2": {"H2(g)": 12, "HCN(g)": 1.4, "Co(iPr-dad)2(g)": -0.78}, "left_on_each_nm2": {"CCC*": 3.0, "CN*": 1.7, "Co*": 0.24, "C*": 0.11, "C2*": 0.071}, "one_of_its_routes": "Co(iPr-dad)2(g) → Co(s) + 2 HCN(g) + 4 CCC* + 15 H2(g) + 2 CN*", "steps": [{"step": "Co(iPr-dad)2(g) → Co(iPr-dad)2*", "values": "as above"}, {"step": "Co(iPr-dad)2* → Co(CH3CH(CH3)NCHCHNC(CH3)CH3)(iPr-dad)* + H*", "values": "as above"}, {"step": "Co(CH3CH(CH3)NCHCHNC(CH3)CH3)(iPr-dad)* → Co(iPr-dad)* + CH3CH(CH3)NCHCHNC(CH3)CH3*", "values": "as above"}, {"step": "Co(iPr-dad)* → Co(CH3CH(CH3)NCHCHNC(CH3)CH3)* + H*", "values": "as above"}, {"step": "Co(CH3CH(CH3)NCHCHNC(CH3)CH3)* → Co* + CH3CH(CH3)NCHCHNC(CH3)CH3*", "values": "as above"}, {"step": "CH3CH(CH3)NCHCHNC(CH3)CH3* → CH3CH(CH3)NCHCHNC(CH2)CH3* + H*", "times": "2", "values": "as above"}, {"step": "CH3CH(CH3)NCHCHNC(CH2)CH3* → CH3CH(CH3)NCHCHNC(CH)CH3* + H*", "times": "2", "values": "as above"}, {"step": "CH3CH(CH3)NCHCHNC(CH)CH3* → CH3CH(CH3)NCCHNC(CH)CH3* + H*", "times": "2", "values": "as above"}, {"step": "CH3CH(CH3)NCCHNC(CH)CH3* → CH3CH(CH3)NCCHNC(C)CH3* + H*", "times": "2", "values": "as above"}, {"step": "CH3CH(CH3)NCCHNC(C)CH3* → CH3CH(CH3)NCCHN* + CH3CC*", "times": "2", "values": "as above"}, {"step": "CH3CH(CH3)NCCHN* → CH3C(CH3)NCCHN* + H*", "times": "2", "values": "as above"}, {"step": "CH3C(CH3)NCCHN* → CH3C(CH2)NCCHN* + H*", "times": "2", "values": "as above"}, {"step": "CH3C(CH2)NCCHN* → CH3C(CH)NCCHN* + H*", "times": "2", "values": "as above"}, {"step": "CH3C(CH)NCCHN* → CH3C(C)NCCHN* + H*", "times": "2", "values": "as above"}, {"step": "CH3C(C)NCCHN* → CH3C(C)NC* + HCN*", "times": "2", "values": "as above"}, {"step": "CH3C(C)NC* → CH3CC* + CN*", "times": "2", "values": "as above"}, {"step": "CH3CC* → CH2CC* + H*", "times": "4", "values": "as above"}, {"step": "CH2CC* → CHCC* + H*", "times": "4", "values": "as above"}, {"step": "CHCC* → CCC* + H*", "times": "4", "values": "as above"}, {"step": "HCN* → HCN(g)", "times": "2", "values": "as above"}, {"step": "2 H* → H2*, with no saddle by assumption", "times": "15", "values": "as above"}, {"step": "H2* → H2(g)", "times": "15", "values": "as above"}, {"step": "Co* → Co(s)", "values": "as above"}]}, "by_thermodynamics": {"about": "Each reactant's most favourable overall reaction by itself or with the film, whatever its rate, among the calculated solids and this network's gases, by rev-vdW-DF2's free energy at 300 °C.", "Co(iPr-dad)2": {"reaction": "4 CoAl(s) + Co(iPr-dad)2(g) → 4 AlN(s) + 5 Co(s) + 8 C(s) + 8 CH4(g)", "electronic energy, and free energy at 200, 300 and 400 °C with each gas at 1 bar, in eV": {"rev-vdW-DF2": [-12.35, -17.13, -17.98, -18.8], "r²SCAN+rVV10": [-13.73, -18.5, -19.35, -20.18], "optB88-vdW": [-13.22, -18.0, -18.84, -19.67], "RPBE": [-11.36, -16.14, -16.98, -17.81]}, "agreement": "The functionals agree on the sign at 300 °C, where they differ by up to 2.37 eV, or 13% of its mean size."}, "Al(N(CH3)2)3": {"reaction": "4 CoAl(s) + [Al(N(CH3)2)3]2(g) → 6 AlN(s) + 4 Co(s) + 3 C(s) + 9 CH4(g)", "electronic energy, and free energy at 200, 300 and 400 °C with each gas at 1 bar, in eV": {"rev-vdW-DF2": [-13.83, -19.33, -20.3, -21.26], "r²SCAN+rVV10": [-15.72, -21.23, -22.2, -23.15], "optB88-vdW": [-14.72, -20.23, -21.2, -22.15], "RPBE": [-13.42, -18.93, -19.9, -20.85]}, "agreement": "The functionals agree on the sign at 300 °C, where they differ by up to 2.30 eV, or 11% of its mean size."}, "H2": "none"}, "decomposition_in_the_gas": {"method": "Single points in Gaussian bases in our DFT code, on PBE0-D3(BJ) structures, for the single steps that a search with the learned potential OrbMol-v2 found likeliest. Saddles have transition-state theory's rates, and bonds that break without one a ceiling, from rejoining at every collision. The rates are for 10 Pa of the vapour in 100 Pa of N2, and are forward ones alone, so less is lost where the products rejoin. Surfaces, chains and routes of several steps aren't counted, and can be far faster. Against 5 measured rates of silanes' and aluminium alkyls' eliminations at high pressure, the rates were off by a mean factor of 18.1 in ωB97M-V, 19.8 in PBE0-D3(BJ) and 86.0 in r²SCAN-D4. As free-energy barriers, in ωB97M-V, 8 differences between them of over 0.2 eV (0.68 on average) were 29% off, and 100% had the right sign. So ωB97M-V missed our pass mark (tenfold, with differences under 50% off and 85% right in sign). No transition metal's rate was checked, nor the slowing at low pressure. These rates aren't in the simulation.", "Co(iPr-dad)2": {"fastest_at_400_°C": "Co(iPr-dad)2 → Co(CH3CH(CH3)NCHCHNCHCH3)(iPr-dad) + CH3", "doubts": ["The total lacks Co(iPr-dad)2 → Co(CH3CH(CH3)NCHCHNH)(iPr-dad) + CH3CHCH2, which has no rate but may be faster."], "log10 of a ceiling on the calculated channels' forward rate per second at 200, 300 and 400 °C": {"ωB97M-V": [-4.6, -0.4, 2.6], "PBE0-D3(BJ)": [-3.8, 0.3, 3.2], "r²SCAN-D4": [-2.3, 1.6, 4.3], "ωB97M(2)": [-4.8, -0.5, 2.5]}}, "Al(N(CH3)2)3": {"fastest_at_400_°C": "Al(N(CH3)2)3 → AlH(N(CH3)2)2 + CH3NCH2", "doubts": ["These are the rates of the route through single Al(N(CH3)2)3 alone, and neither the vapour's rate nor a ceiling on it: at 300 °C it's mostly oligomers, which may decompose far faster by themselves.", "Some of these results are doubtful; see the notes after them."], "log10 of the calculated channels' forward rate per second at 200, 300 and 400 °C": {"ωB97M-V": [-10.5, -5.0, -1.2], "PBE0-D3(BJ)": [-9.6, -4.3, -0.5], "r²SCAN-D4": [-8.3, -3.2, 0.4], "ωB97M(2)": [-10.5, -5.0, -1.2], "CCSD(T)": [-10.8, -5.3, -1.4]}, "notes_on_the_results": {"doubts": ["The splitting of Al2(N(CH3)2)6 isn't counted as decomposition. In ωB97M-V, under 0.1% of the formula units in 10 Pa are single Al(N(CH3)2)3 at 100 °C, and 16.8% at 400 °C. The total lacks their reactions with each other, and the oligomers' own channels."]}}, "H2": {"fastest_at_400_°C": "H2 → 2 H", "log10 of a ceiling on the calculated channels' forward rate per second at 200, 300 and 400 °C": {"ωB97M-V": [-39.8, -31.6, -25.8], "PBE0-D3(BJ)": [-38.0, -30.1, -24.5], "r²SCAN-D4": [-39.4, -31.3, -25.6], "ωB97M(2)": [-39.8, -31.6, -25.8], "CCSD(T)": [-40.2, -31.9, -26.1]}}}}, "simulated_growth": {"about": "Simulated every 25 °C. Growth is the metal's atoms a nm² in the last cycle, and counts from 0.15. It's unlimited, as in chemical vapour deposition, if it's over 30 or if a dose of the precursor by itself still deposits over a quarter as much after 200 to 1,900 s of it, on the shared steps, which lack any traps or routes that this cycle's add. That deposit may then still be changing, by tenfold or more. What one reactant deposits otherwise is named at about that share, and etching is a net loss of the metal. Such rates assume an endless supply of gas. Self-limited growth needn't be saturated, since the cycle may clear the residues that stop a reactant by itself. A window is where growth is self-limited, the metal's share of the deposit is within 9 at.% of the film's, the precursor doesn't go on depositing with its residues, and no foreign solid is named. One is named only if it's favoured at the end of every dose (in unlimited growth, of the precursor's), among the elements and the incomplete set of compounds, nearly all binary, that were calculated. The face also has to hold over one atom a nm² of each of its foreign elements, even if only in whole ligands, so a solid may be favoured within a window too. Of several, the one that gains most for each of its atoms is named, though another may be more stable. Where the cycles swing, and no solid passes that test in all of them, one that passes it in over half of them is named. Wherever growth passed those tests as self-limited, up to five cycles were also run with the precursor's dose 100 times as long, and likewise with that of any co-reactant with Al or Zn. The precursor's part of a deposit is its metal, and that co-reactant's is all the rest. Unless that part was then under 4.5 atoms a nm², or under 7.5 times the usual growth, whole runs followed with the dose 10 and 100 times as long, and one that swings gives its mean. A rise from one length to the next is steep if each usual dose's length adds over 0.15 atoms a nm², and over a quarter of the usual growth. Growth doesn't count as self-limited where that part passes 45 atoms a nm² (80 for the precursor on a metal, with a co-reactant of Si or B, or with one of Al or Zn where the precursor alone deposits under 0.15) with or after a steep rise, even if it then levels off. Where the hundredfold dose gave under 45, but over 13.5 and over 22.5 times the usual growth, a dose 1,000 times as long was run too, which counts only if its own rise is steep. All those runs start from the clean face, which a longer dose can poison sooner, so a rise can be missed. The amounts are given up to 400 °C, and not for the further runs. All four functionals put every checked deposition from a halide, a carbonyl or RuO4 too far uphill, by about half of its enthalpy's mean size, so a lack of growth, or etching, may be false even where they agree.", "doubt": "The precursor's carbon has no sink in the model's main runs, so any that stays shuts the face, and limits the growth by assumption. A lack of deposition by the precursor alone, or a window's upper end, is therefore no sign that it's stable. In the other limit, if its carbon can also become graphite with no barrier, which may be too easy, the precursor alone first goes on depositing at 475 °C in rev-vdW-DF2. Only bare C atoms and chains become graphite, so any other fragments can jam the face, and delay that by over 100 K.", "rev-vdW-DF2": {"outcomes": {"50 to 200 °C": "no growth of CoAl, with solid AlN favoured", "225 to 300 °C": "the cycles deposit an excess of the co-reactant's metal, with solid AlN favoured", "325 to 350 °C": "self-limited growth, off the film's composition, with solid AlN favoured", "375 to 650 °C": "self-limited growth, off the film's composition"}, "°C": [100, 150, 200, 250, 300, 350, 400], "Co in a cycle": [0, 0, 0, 0.0091, 0.14, 0.59, 0.82], "Al in a cycle": [0, 0.087, 0.88, 2.2, 6.2, 4.7, 4.1], "Co from the precursor alone, with no sink for its carbon": [0, 0, 0, 0, 0, 0, 0], "Co from the precursor alone, if its residues can form solids, and its carbon graphite, with no barrier": [0, 0, 0, 0, 0, 0.011, 0.046], "atoms a nm² in a cycle with longer doses of Al(N(CH3)2)3": {"325 °C": {"times as long": [1, 10, 100], "Co": [0.34, 0.34, 0.34], "Al": [5.6, 5.7, 5.8]}}, "C left in broken ligands by its first dose": [16, 15], "at_200_°C_where_the_cycles_give_no_growth": {"left_on_each_nm2": {"Al*": 14, "CN*": 4.3, "AlH*": 3.5, "H*": 3.2}, "most_limiting_step": "HCN* → HCN(g), in the dose and purge of H2. Its barrier on the bare face is 2.29 eV. Made ten times faster both ways, it raises the growth a few cycles later from 3.1e-06 to 0.00033, the most of 63 tried that pile up no residue. Over the last 20 of 200 more cycles the mean growth is 0.00033 with that haste, and 3.1e-06 without."}}, "r²SCAN+rVV10": {"outcomes": {"50 to 225 °C": "no growth of CoAl, with solid AlN favoured", "250 to 325 °C": "the cycles deposit an excess of the co-reactant's metal, with solid AlN favoured", "350 to 425 °C": "self-limited growth, off the film's composition, with solid AlN favoured", "450 to 650 °C": "self-limited growth, off the film's composition"}, "°C": [100, 150, 200, 250, 300, 350, 400], "Co in a cycle": [0, 0, 0, 0, 0.0056, 0.15, 0.42], "Al in a cycle": [0.0052, 0, 0.16, 1.1, 2.9, 6.4, 5.5], "Co from the precursor alone, with no sink for its carbon": [0, 0.0096, 0, 0, 0, 0, 0], "Co from the precursor alone, if its residues can form solids, and its carbon graphite, with no barrier": [0, 0.012, 0, 0, 0, 0, 0], "atoms a nm² in a cycle with longer doses of Al(N(CH3)2)3": {"350 °C": {"times as long": [1, 10, 100], "Co": [0.15, 0.15, 0.15], "Al": [6.4, 6.5, 6.5]}, "375 °C": {"times as long": [1, 10, 100], "Co": [0.28, 0.28, 0.28], "Al": [6.0, 6.0, 6.1]}, "400 °C": {"times as long": [1, 10, 100], "Co": [0.42, 0.42, 0.42], "Al": [5.5, 5.5, 5.6]}}, "still_changing_in_the_last_cycle": "200 °C", "C left in broken ligands by its first dose": [15, 15, 12], "at_225_°C_where_the_cycles_give_no_growth": {"left_on_each_nm2": {"Al*": 14, "H*": 4.4, "CN*": 4.3, "Al(N(CH3)2)*": 2.9}}}, "optB88-vdW": {"outcomes": {"50 to 175 °C": "no growth of CoAl, with solid AlN favoured", "200 to 275 °C": "the cycles deposit an excess of the co-reactant's metal, with solid AlN favoured", "300 to 325 °C": "self-limited growth, off the film's composition, with solid AlN favoured", "350 to 650 °C": "self-limited growth, off the film's composition"}, "°C": [100, 150, 200, 250, 300, 350, 400], "Co in a cycle": [0, 0, 0, 0.02, 0.19, 0.8, 0.79], "Al in a cycle": [0.0071, 0.005, 1.1, 1.6, 3.5, 3.7, 3.8], "Co from the precursor alone, with no sink for its carbon": [0, 0, 0, 0, 0, 0, 0], "Co from the precursor alone, if its residues can form solids, and its carbon graphite, with no barrier": [0, 0, 0, 0, 0, 0.025, 0.12], "still_changing_in_the_last_cycle": "150 to 175 °C", "C left in broken ligands by its first dose": [15, 16, 16], "at_175_°C_where_the_cycles_give_no_growth": {"left_on_each_nm2": {"Al*": 14, "CN*": 4.2, "Al(N(CH3)2)*": 3.1, "H*": 2.1}, "most_limiting_step": "HCN* → HCN(g), in the dose and purge of H2. Its barrier on the bare face is 2.17 eV. Made ten times faster both ways, it raises the growth a few cycles later from 7.7e-07 to 9.4e-06, the most of 66 tried that pile up no residue. Over the last 20 of 200 more cycles the mean growth is 9.5e-06 with that haste, and 7.7e-07 without."}}, "RPBE": {"outcomes": {"50 to 325 °C": "no growth of CoAl, with solid AlN favoured", "350 to 375 °C": "no growth of CoAl", "400 °C": "no growth of CoAl, with solid C favoured; a dose converts or removes nearly all of the main solid within reach, so the amounts may depend on that assumed depth", "425 to 650 °C": "no growth of CoAl"}, "°C": [100, 150, 200, 250, 300, 350, 400], "Co in a cycle": [0, 0, 0, 0, 0, 0, 0], "Al in a cycle": [0, 0, 0, 0, 0, 0, 0.16], "Co from the precursor alone, with no sink for its carbon": [0, 0, 0, 0, 0, 0, 0], "Co from the precursor alone, if its residues can form solids, and its carbon graphite, with no barrier": [0, 0, 0, 0, 0, 0, 0], "still_changing_in_the_last_cycle": "375 to 425 °C", "C left in broken ligands by its first dose": [0, 0, 0, 0, 0, 0, 0], "at_400_°C_where_the_cycles_give_no_growth": {"left_on_each_nm2": {"Al(N(CH3)2)*": 0.5}}}, "rev-vdW-DF2, if every adsorbate crowds every other": {"50 to 125 °C": "no growth of CoAl, with solid AlN favoured", "150 to 250 °C": "self-limited growth, off the film's composition, with solid AlN favoured", "275 to 650 °C": "no growth of CoAl"}}, "one_simulated_cycle": {"about": "Cycle 58 of rev-vdW-DF2's simulation at 375 °C, on each nm². Only the largest amounts are given.", "doses": [{"dose": "Co(iPr-dad)2", "gases_given_off_less_taken_up": {"H2(g)": 13, "HCN(g)": 2.4, "Co(iPr-dad)2(g)": -0.82}, "left_after_its_purge": {"Al*": 14, "CCC*": 3.2, "CN*": 1.5, "AlH*": 0.59, "C*": 0.16, "C2*": 0.084}, "change_in_solids": {"Al(s)": -0.99, "Co2Al5(s)": 0.26, "Co2Al9(s)": 0.15}}, {"dose": "Al(N(CH3)2)3", "gases_given_off_less_taken_up": {"H2(g)": 16, "HCN(g)": 7.7, "Al(N(CH3)2)3(g)": -2.8, "CH3NCH2(g)": 1.4, "[Al(N(CH3)2)3]2(g)": -0.61}, "left_after_its_purge": {"Al*": 14, "CCC*": 5.3, "Al(N(CH3)2)*": 4.5}, "change_in_solids": {"Co2Al9(s)": 0.032, "Co2Al5(s)": -0.032}}, {"dose": "H2", "gases_given_off_less_taken_up": {"H2(g)": -15, "CH4(g)": 4.2, "HCN(g)": 3.6, "CH3CHCH2(g)": 3.6, "C2H4(g)": 2.7, "CH3NCH2(g)": 0.21, "NH3(g)": 0.011}, "left_after_its_purge": {"Al*": 14, "AlH*": 2.2, "CN*": 0.61, "N*": 0.059}, "change_in_solids": {"Al(s)": 1.3, "Co2Al9(s)": 0.22, "Co2Al5(s)": -0.22}}]}, "simulated_window_up_to_400_°C": {"rev-vdW-DF2": "none", "r²SCAN+rVV10": "none", "optB88-vdW": "none", "RPBE": "none", "agreement": "No functional has one.", "rev-vdW-DF2, if every adsorbate crowds every other": "none", "self-limited growth, without the window's other conditions": {"rev-vdW-DF2": "325 to 400 °C", "r²SCAN+rVV10": "350 to 400 °C", "optB88-vdW": "300 to 400 °C", "RPBE": "none"}}}